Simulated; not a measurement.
{"formula": "Y2Mo4O15", "space_group": "P2_1/c", "property": "point defect", "of": {"defect": "Mg on Y's site"}, "method": {"name": "HSE06 supercell at one k-point, with the atoms held where r²SCAN left them after a search in PBEsol, and corrected for its size", "program": "VASP 6.6.1, with our DFT code for the band gap and the permittivities, and pydefect 0.10.1 for the correction", "known_error": "Only two deep acceptors' levels were checked, which were 0.06 and 0.13 eV deeper than measured; it binds localised holes less deeply than our study in r²SCAN, by up to 2 eV in the widest gaps."}, "notes": ["Charges from +3 to −1 were calculated, in a supercell of 84 atoms whose images lie 11.0 Å apart. There, at one mean-value k-point, away from Γ, VASP relaxed 17 defect structures with PBEsol, and then, with r²SCAN, the best at each charge that the defect held. A relaxation stops, often at its first step in the second functional, once it is predicted to gain under 4 meV more in the first or 8 meV in the second, and that gain is counted. One that runs out of steps may have up to 50 meV left. The size correction (after Kumagai and Oba) uses a static permittivity of 8.0 to 9.1 by axis.", "This Mg has no valence electron left to give once the defect's charge is −1, so at +1 the further holes are on the host's atoms. Only the nearest neighbours are listed, so longer bonds may be left out.", "In such a compound of Mo, HSE06's gap may be too wide as well as too narrow, and the levels' depths err with it.", "The remaining notes are on the crystal's structure and ground state.", "In a wide-gap oxide of Ti, V, Nb, Ta, Mo or W, the gap in r²SCAN is typically 0 to 15% below the measured edge of absorption, by our tests."], "caution": "Some of these results are doubtful; see the notes after them.", "values": {"host_band_gap_eV": 4.8, "stable_charges": [1, -1], "further_charges_may_be_stable": true, "transition_levels": [{"charges": "+1/-1", "above_valence_band_eV": 1.15, "below_conduction_band_eV": 3.65}]}, "structure": {"cell": {"a": 6.818, "b": 9.605, "c": 10.587, "beta": 105.27}, "sites": [["Y", "4e", 0.2892, 0.0231, 0.7246], ["Mo", "4e", 0.1196, 0.0962, 0.1551], ["Mo", "4e", 0.4195, 0.7435, 0.9893], ["O", "2a", 0, 0, 0], ["O", "4e", 0.0523, 0.0292, 0.2914], ["O", "4e", 0.1108, 0.2227, 0.6461], ["O", "4e", 0.2557, 0.6352, 0.3843], ["O", "4e", 0.2814, 0.6529, 0.0821], ["O", "4e", 0.3767, 0.0567, 0.1812], ["O", "4e", 0.3802, 0.168, 0.9006], ["O", "4e", 0.4791, 0.1266, 0.6039]], "relaxed_in": "r²SCAN", "starting_structure": "a measured one from the Crystallography Open Database"}, "ground_state": {"method": "r²SCAN", "program": "our DFT code", "energy_above_hull_meV_per_atom": 0, "magnetic_order": "none"}, "notes_on_the_results": {"notes": ["VASP then ran HSE06 on four of the defect's structures and on the perfect cell, with the atoms held. Those are the states that were stable in r²SCAN or might become so, and the hybrid hasn't tested any other charge. The valence-band top is the perfect cell's highest level, moved by r²SCAN's step from its k-point to the true top, and the gap of 4.8 eV is HSE06's by our DFT code.", "As the Fermi level rises through the gap, the defect's charge goes from +1 to −1. (+1/−1) lies 1.15 eV above the valence-band top and 3.65 eV below the conduction-band bottom. It takes more than one electron at once, but there the charge 0 lies 0.01 eV higher, so near that a negative U isn't shown.", "Counting from the valence-band top, the study from r²SCAN's energies, in the same gap, has (+1/0) unsettled at 0.75 eV; (0/−1) at 1.39 eV. That study's energy at a charge of 0 isn't plain r²SCAN's, whose self-interaction tends to spread a carrier. The trapped hole's energy is taken from its orbital, as calculated in the same structure without that carrier.", "At a charge of −1, it has 7 O at 2.13 to 2.36 Å, where Y had 7 O at 2.26 to 2.36 Å. At a charge of +1, it has 7 O at 2.01 to 2.51 Å, where Y had 7 O at 2.26 to 2.36 Å, and lies 0.5 Å off the site, and one O atom has moved 1.0 Å off its site, and two O have formed a bond of 1.50 Å.", "At a charge of +1, HSE06 leaves a force of 1.8 eV/Å, net of any in the perfect cell, on an atom, so that state might gain up to some tenths of an eV by relaxing. With self-interaction taken out, the study in r²SCAN traps a hole 1.39 eV from the valence-band top, at a charge of 0. Methods can differ by half an eV or more on such a carrier, even on one structure."]}, "run_times": {"this_property": ["Our DFT code, r²SCAN single point (42 atoms, 20 k-points): 65 s on 4 vCPUs (Intel Xeon Platinum 8259CL).", "Our DFT code, HSE06 single point with band energies (42 atoms, 12 k-points, bands at 2 k-points): 2.4 min on 32 vCPUs (AMD EPYC).", "Our DFT code, r²SCAN single point with band energies (42 atoms, 36 k-points, bands at 4 k-points): 15 s on 16 vCPUs (AMD EPYC).", "Our DFT code, r²SCAN DFPT Γ-point phonons, permittivity and Born charges with their ground state (42 atoms, 20 k-points, further k-points of its own for the field's response): 2.8 min on 16 vCPUs (AMD EPYC).", "pydefect, finite-size charge corrections, 29 runs: 2 to 4 s each on 4 vCPUs, summing to 81 s.", "Its runs, timed or not, include those on the perfect crystal, and the semilocal search for the defect's structures."]}}